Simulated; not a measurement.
{"formula": "Ba2Cd(HPO4)2(H2PO4)2", "space_group": "P2_1/c", "property": "refractive index and optical absorption", "method": {"name": "r²SCAN by independent particles, moved to HSE06's gap, without excitons, local fields, phonons or spin–orbit coupling", "program": "dft", "known_error": "In our tests on 54 crystals with direct gaps over 1.2 eV, it missed the refractive index measured below the gap by 3% on average, while Abbe numbers were about a quarter too high, and absorption near the edge was often only half the measured."}, "notes": ["The onsets share the error of HSE06's gap. In our tests on 19 crystals other than halides to which it gave over 6 eV, HSE06 missed the measured gap, mostly an edge of absorption, by 0.65 eV on average, and was usually too narrow.", "The remaining notes are on the crystal's structure and ground state.", "The gap in r²SCAN is typically 20 to 30% too narrow, by our tests."], "structure": {"cell": {"a": 5.448, "b": 10.17, "c": 12.327, "beta": 100.22}, "sites": [["Ba", "4e", 0.1375, 0.154, 0.3227], ["Cd", "2a", 0, 0, 0], ["H", "4e", 0.2965, 0.5355, 0.066], ["H", "4e", 0.3807, 0.6748, 0.7563], ["H", "4e", 0.4321, 0.1814, 0.0608], ["P", "4e", 0.2372, 0.6971, 0.9472], ["P", "4e", 0.4148, 0.0093, 0.8013], ["O", "4e", 0.0737, 0.7247, 0.5106], ["O", "4e", 0.1614, 0.6967, 0.8233], ["O", "4e", 0.1758, 0.011, 0.8483], ["O", "4e", 0.2405, 0.5482, 0.9835], ["O", "4e", 0.3617, 0.0563, 0.1245], ["O", "4e", 0.3764, 0.5583, 0.1887], ["O", "4e", 0.4784, 0.1596, 0.785], ["O", "4e", 0.4798, 0.239, 0.5196]], "relaxed_in": "r²SCAN", "starting_structure": "a measured one from the Crystallography Open Database"}, "values": {"refractive_index_at_long_wavelengths": 1.63, "electronic_permittivity": 2.64, "refractive_index_at_589_nm": 1.64, "refractive_index_at_589_nm_by_polarisation": {"along b": 1.62, "at 31° from a": 1.63, "at 20° from c": 1.66}, "birefringence_at_long_wavelengths": 0.035, "birefringence_at_589_nm": 0.036, "abbe_number": 77, "onset_of_direct_absorption_at_1_per_μm_eV": 7.28, "onset_above_band_gap_eV": 0.69, "onset_of_direct_absorption_at_10_per_μm_eV": 7.92, "direct_absorption_at_589_nm_per_μm": 0, "efficiency_of_an_ideal_solar_cell_0.5_μm_thick_by_direct_absorption_percent": 0.0}, "ground_state": {"method": "r²SCAN", "program": "dft", "energy_above_hull_meV_per_atom": 0, "magnetic_order": "none"}, "notes_on_the_results": {"notes": ["Every transition is moved up by 1.18 eV, which makes the least direct gap 6.59 eV, as in HSE06. That is also its band gap.", "The transition across r²SCAN's least direct gap, at Γ, is forbidden or nearly so: its Kane energy 2|p|²/m is under 0.01 eV. The first transition at that point whose mean Kane energy is 1 eV or more lies 1.26 eV higher.", "Direct absorption that is under 1 per μm, but can still matter in a thick piece, begins at the least direct gap of 6.59 eV.", "Some polarisation reaches 1 per μm at 7.16 eV, and at 7.48 eV all of them do, a spread of 0.32 eV. The first polarisation lies at 24° from c and the last at 20° from a, 84° apart.", "Up to 14 eV, the mean ε₂, smoothed by 0.1 eV, has a peak of 2.7 at 11.5 eV."]}, "run_times": {"this_property": ["HSE06 single point with band energies (58 atoms, 8 k-points, bands at 4 k-points): 28 s on 32 vCPUs (AMD EPYC).", "r²SCAN single point with independent-particle optics (58 atoms, 30 k-points, 335 bands, k·p interpolation between the k-points): 61 s on 16 vCPUs (AMD EPYC).", "r²SCAN single point with independent-particle optics (58 atoms, 30 k-points, 1 k-point for the optics, 120 empty bands): 33 s on 16 vCPUs (AMD EPYC).", "Together these used 40 vCPU-minutes."]}}